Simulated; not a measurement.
{"formula": "Cs2Li2GeO4", "space_group": "P-1", "property": "Seebeck coefficient against doping and temperature", "of": {"carriers": "electrons"}, "method": {"name": "Boltzmann equation at a constant relaxation time, on HSE06's bands with spin–orbit coupling, as our own script fitted them to its levels and r²SCAN's", "program": "The DFT code and BoltzTraP2 26.3.1", "known_error": "In our only tests with gaps over 1 eV in r²SCAN, on three oxides and TiCoSb, whose gaps reach 2.2 eV, it fell short of all 14 measured coefficients, typically by a third. Our checks add no k-points between the lines that a note describes, so a value can occasionally be off by several times what they show, above all where many bands cross near an edge, as in a supercell."}, "notes": ["Each mass is that of one parabolic band with as many electrons and the same conductivity or Seebeck coefficient.", "The values without an axis are for grains of all orientations side by side. In so low a symmetry the axes are the conductivity's principal ones, which are found anew at each doping and temperature.", "While one sign of carrier conducts, the coefficient depends on how the relaxation time changes with energy, and not on its length. The second set of values has scattering in proportion to the density of states, which in doped crystals missed measurements by more, nearly always falling short, and sometimes had the wrong sign.", "The highest power factor is sought among the dopings of 10¹⁷ to 10²¹ per cm³ that give the coefficient the carriers' own sign, and leave the Fermi level within 0.5 eV of the gap.", "Doping only moves the Fermi level in the static crystal's bands, which is crude at 10²¹ per cm³. Phonon drag and polarons are left out, and whether the crystal can be so doped or so heated isn't calculated.", "The remaining notes are on the crystal's structure and ground state.", "The gap in r²SCAN is typically 20 to 30% too narrow, by our tests."], "caution": "Some of these results are doubtful; see the notes after them.", "values": {"net_doping_per_cm3": [1e+18, 1e+19, 1e+20, 1e+21], "seebeck_coefficient_microvolt_per_K": {"300 K": [-379, -191, -58, null], "600 K": [-470, -275, -108, null], "900 K": [-524, -327, -147, null]}, "seebeck_coefficient_with_scattering_by_density_of_states_microvolt_per_K": {"300 K": [-333, -149, -35, null], "600 K": [-421, -228, -71, null], "900 K": [-471, -276, -101, null]}, "seebeck_coefficient_by_axis_microvolt_per_K": {"best conducting": {"300 K": [-379, -191, -59, null], "600 K": [-471, -277, -110, null], "900 K": [-527, -330, -152, null]}, "second": {"300 K": [-378, -190, -57, null], "600 K": [-469, -274, -106, null], "900 K": [-520, -324, -143, null]}, "third": {"300 K": [-379, -191, -58, null], "600 K": [-470, -275, -108, null], "900 K": [-523, -327, -147, null]}}, "conductivity_over_relaxation_time_1e18_per_ohm_m_s": {"300 K": [0.067, 0.66, 6.2, null], "600 K": [0.064, 0.64, 6.1, null], "900 K": [0.062, 0.61, 5.8, null]}, "conductivity_over_relaxation_time_by_axis_1e18_per_ohm_m_s": {"best conducting": {"300 K": [0.074, 0.73, 6.9, null], "600 K": [0.071, 0.71, 6.8, null], "900 K": [0.069, 0.69, 6.6, null]}, "second": {"300 K": [0.069, 0.68, 6.3, null], "600 K": [0.066, 0.65, 6.1, null], "900 K": [0.062, 0.62, 5.8, null]}, "third": {"300 K": [0.059, 0.58, 5.4, null], "600 K": [0.056, 0.56, 5.3, null], "900 K": [0.054, 0.54, 5.1, null]}}, "fermi_level_above_the_conduction_band_bottom_eV": {"300 K": [-0.05, 0.02, 0.18, null], "600 K": [-0.15, -0.03, 0.17, null], "900 K": [-0.28, -0.09, 0.14, null]}, "conductivity_mass_in_electron_masses": {"300 K": [0.42, 0.42, 0.45, null], "600 K": [0.44, 0.44, 0.47, null], "900 K": [0.46, 0.46, 0.48, null]}, "seebeck_mass_in_electron_masses": {"300 K": [0.41, 0.41, 0.42, null], "600 K": [0.42, 0.42, 0.43, null], "900 K": [0.42, 0.42, 0.43, null]}, "highest_power_factor_over_relaxation_time_1e10_W_per_m_K2_s": {"300 K": 2.6, "600 K": 7.3, "900 K": 13}, "doping_at_that_power_factor_per_cm3": {"300 K": 3e+19, "600 K": 6e+19, "900 K": 1e+20}, "seebeck_coefficient_at_that_power_factor_microvolt_per_K": {"300 K": -127, "600 K": -136, "900 K": -142}, "gap_of_these_bands_eV": 5.32}, "structure": {"cell": {"a": 5.678, "b": 5.825, "c": 9.434, "alpha": 84.25, "beta": 76.22, "gamma": 86.99}, "sites": [["Cs", "2i", 0.0174, 0.1487, 0.2875], ["Cs", "2i", 0.2859, 0.7306, 0.016], ["Li", "2i", 0.1946, 0.5866, 0.4215], ["Li", "2i", 0.4322, 0.1835, 0.4397], ["Ge", "2i", 0.3615, 0.3182, 0.7054], ["O", "2i", 0.1426, 0.3599, 0.5958], ["O", "2i", 0.2353, 0.2006, 0.8826], ["O", "2i", 0.4063, 0.8608, 0.3988], ["O", "2i", 0.4811, 0.4291, 0.2902]], "relaxed_in": "r²SCAN", "starting_structure": "a measured one from the Crystallography Open Database"}, "ground_state": {"method": "r²SCAN", "program": "dft", "energy_above_hull_meV_per_atom": 0, "magnetic_order": "none"}, "notes_on_the_results": {"notes": ["The bands are r²SCAN's, corrected by a fit to HSE06's own levels at 40 k-points. Near the edges the fit misses a point that is left out of it by about 3 meV, on average.", "The bands have a gap of 5.32 eV, against a gap of 4.39 eV in r²SCAN with spin–orbit coupling.", "Within 0.3 eV of their bottom, the conduction bands have minima at Γ (one valley).", "The sums count the calculated bands' states within 1.2 eV of the band edges, with BoltzTraP2's limit on the Fermi function's argument (fd._FD_XMAX) set to 60. For the second set, our script finds the mean squared velocity at each energy in bins of 0.005 meV, on up to eight randomly shifted k-meshes.", "BoltzTraP2 interpolated the bands from 652 k-points that symmetry leaves distinct, and misses further points near the edges by about 1 meV. The crystal's lattice planes lie up to 9.1 Å apart, so each k-point near a band edge was put on a line of 12 across the zone, at right angles to those planes. As a check, the sums were repeated with lines of half as many, and with a Fourier series that is smoother from one line to the next, each time with other random shifts. That changes the given tables of Seebeck coefficients and conductivities by 1% or less, with a coefficient's size taken as at least 86 μV/K and at most 500.", "A null Seebeck coefficient at one doping is where the Fermi level would lie over 0.5 eV beyond the gap, which wasn't calculated."]}, "run_times": {"this_property": ["r²SCAN+SOC single point with band energies, 4 runs (18 atoms, 32 k-points): from 11 s (bands at 10 k-points) to 37 s (bands at 74 k-points) on 16 vCPUs (AMD EPYC), summing to 1.9 min.", "Gaussian-process model of a hybrid's correction to the bands, 3 runs: 1 to 2 s each on 4 vCPUs, summing to 5 s.", "HSE06+SOC single point with band energies, 2 runs (18 atoms, 18 k-points, light settings): 2.1 min (bands at 12 k-points) and 2.3 min (bands at 18 k-points) on 16 vCPUs (AMD EPYC).", "r²SCAN+SOC single point with band energies, 4 runs (18 atoms, 32 k-points): from 73 s (bands at 117 k-points) to 3.4 min (bands at 116 k-points) on 16 vCPUs (Intel Xeon), summing to 7.5 min.", "BoltzTraP2, band interpolation and Boltzmann transport, 3 runs (18 atoms, 14 bands): from 40 s (439 irreducible k-points) to 47 s (652 irreducible k-points) on 4 vCPUs (AMD EPYC), summing to 2.1 min.", "BoltzTraP2, band interpolation and search for valleys (18 atoms, 14 bands, 192 irreducible k-points): 6 s on 4 vCPUs (AMD EPYC).", "Together these used 3.8 vCPU-hours."]}}